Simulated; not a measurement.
{"formula": "BiRu2O7", "space_group": "I2_12_12_1", "property": "surface energy and work function", "of": {"face": "(0 1 0)", "termination": "half a plane of Ru2O6, with Bi at 0.35 Å beneath it as cut"}, "method": {"name": "r²SCAN on a slab", "program": "dft"}, "notes": ["The cut leaves half of one plane on each side, and a face that ends in a whole plane can have very different values.", "The slab is bare and stoichiometric. A learned potential (PET-OMat) chose its cut and starting positions, from which r²SCAN relaxed it, with its middle held.", "The values leave out spin–orbit coupling.", "The remaining notes are on the crystal's structure and ground state.", "Without a U, r²SCAN can turn an insulating oxide or halide with moments into a metal.", "The magnetic orders were compared without spin–orbit coupling, which is strong on Ru, and can change which is lowest.", "r²SCAN can give a metal moments that are too large, or that the real one lacks, and can choose the wrong order."], "caution": "Some of these results are doubtful; see the notes after them.", "structure": {"cell": {"a": 7.161, "b": 7.246, "c": 10.181}, "sites": [["Bi", "4b", 0.25, 0.199, 0], ["Ru", "4a", 0.9912, 0, 0.25], ["Ru", "4b", 0.25, 0.7401, 0], ["O", "4c", 0, 0.25, 0.1755], ["O", "4c", 0, 0.25, 0.5532], ["O", "4c", 0, 0.25, 0.8996], ["O", "8d", 0.1907, 0.4376, 0.3728], ["O", "8d", 0.1929, 0.0477, 0.3785]], "relaxed_in": "r²SCAN", "starting_structure": "a calculated one from the Materials Project", "slab": {"atoms": 80, "thickness_A": 14.5, "surface_cell": {"a": 7.16, "b": 10.18, "gamma": 90.0}}}, "values": {"surface_energy_J_per_m2": null, "work_function_eV": null}, "ground_state": {"method": "r²SCAN", "program": "dft", "energy_above_hull_meV_per_atom": 94, "magnetic_order": "antiferromagnetic"}, "notes_on_the_results": {"notes": ["More than 3.5 Å below the face, neighbouring atoms move 1.4 Å against each other as the slab relaxes, so it may no longer be a piece of this crystal. So its figures are unreliable, and none is given as a value.", "The cut breaks 11.0 Ru–O (1.87 to 2.02 Å) and 5.5 Bi–O (2.09 to 2.56 Å) bonds per nm², besides 5.5 Bi–O (2.97 Å) contacts, for the two new faces together."], "on_the_method": {"known_error": "None applies, since it gives no value."}}, "run_times": {"this_property": ["The learned potential PET-OMat, first guess at the structure, which DFT may not use (40 atoms): 10 s on 4 vCPUs (Intel Xeon).", "The learned potential PET-OMat, screening and relaxations of candidate slabs, 4 runs: from 2.5 min (at most 96 atoms, 1 face) to 6.7 min (at most 157 atoms, 2 faces) on 16 vCPUs, summing to 18 min.", "r²SCAN relaxation in a fixed cell, 4 runs (spin-polarised, cell with vacuum): from 6.8 min (80 atoms, 18 k-points, 10 steps) to 19 min (80 atoms, 24 k-points, 16 steps) on 16 vCPUs (AMD EPYC), summing to 51 min.", "r²SCAN single point, 7 runs (spin-polarised): from 2.2 min (40 atoms, 432 k-points) to 13 min (120 atoms, 36 k-points, cell with vacuum) on 16 vCPUs, summing to 45 min.", "Together these used 31 vCPU-hours.", "These runs were for 4 cuts of its faces together."]}}